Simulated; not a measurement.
{"formula": "EuRuOsP2", "space_group": "I-4m2", "property": "Mössbauer parameters", "of": {"nucleus": "151Eu"}, "method": {"name": "r²SCAN", "program": "dft", "known_error": "In our tests its isomer shifts missed 26 measured ones by 1.3 mm/s on average, of a range of 14."}, "notes": ["The parameters are for atoms at rest. Velocities are for the γ ray of 21.54 keV. The coupling is eQVzz, for the ground level's tabulated quadrupole moment Q of +903 mb (Stone, IAEA, INDC(NDS)-0833, 2021).", "The isomer shift is against EuF₃, from the density at the nucleus by a straight line that is fitted to the measured shifts of 26 sites. It spreads the shifts of Eu(II) about half as widely again as they are measured. For Eu(III) it has held only in oxides and a fluoride. Beside Cl and Br, r²SCAN left that ion partly divalent, and its shift 4 mm/s too low. We haven't compared this nucleus's calculated couplings with measured ones.", "Spin–orbit coupling is left out, which can move the gradients at and beside Eu and Os. In our tests it moved some heavy elements' by next to nothing, and Bi's in Bi₂Se₃ by over half.", "The gradients are those of the magnetic state, whose order, uneven filling of the orbitals or slight distortion can give a site a gradient or an asymmetry that the structure's symmetry forbids.", "In a metal, Eu that is really trivalent or of intermediate valence can come out too nearly divalent, with a shift that is several mm/s too low.", "The remaining notes are on the crystal's structure and ground state.", "r²SCAN puts Eu's filled 4f levels too high, which narrows the gap of a compound of divalent Eu or closes it, and its volume can be 5% too small.", "r²SCAN can choose the wrong magnetic order in a metal."], "values": {"sites": {"Eu": {"isomer_shift_mm_per_s": -10.0, "quadrupole_coupling_mm_per_s": -11.31, "Vzz_1e21_V_per_m2": -9.0, "asymmetry": 0, "Vzz_axis": "along c"}}}, "structure": {"cell": {"a": 4.039, "c": 10.763}, "sites": [["Eu", "2a", 0, 0, 0], ["Ru", "2c", 0, 0.5, 0.25], ["Os", "2d", 0, 0.5, 0.75], ["P", "4e", 0, 0, 0.3558]], "relaxed_in": "r²SCAN", "starting_structure": "a calculated one from the Open Quantum Materials Database"}, "ground_state": {"method": "r²SCAN", "program": "dft", "energy_above_hull_meV_per_atom": 0, "magnetic_order": "ferromagnetic"}, "notes_on_the_results": {"notes": ["No hyperfine field is given, since in our tests at Eu and Gd its contact part was 3 to 8 times the whole measured field."]}, "run_times": {"this_property": ["r²SCAN single point with electric field gradients (5 atoms, 4,608 k-points, spin-polarised): 33 s on 16 vCPUs (AMD EPYC).", "r²SCAN single point with electric field gradients (5 atoms, 2,048 k-points, spin-polarised): 54 s on 4 vCPUs (AMD EPYC).", "Together these used 12 vCPU-minutes."]}}